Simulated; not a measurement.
{"formula": "PtS2", "space_group": "Fd-3m", "property": "spin–orbit splittings at the band edges", "method": {"name": "r²SCAN with spin–orbit coupling", "program": "dft", "known_error": "In our tests on 11 semiconductors with no atom heavier than tellurium, r²SCAN's split-off energies were typically 5% under the measured ones (in Carrier and Wei, arXiv:cond-mat/0403409), while its gaps are usually too narrow, and its spin splittings have had only one test against measurement (Sakano et al., arXiv:1205.3005)."}, "notes": ["The bands, and so the gap, were made self-consistent with spin–orbit coupling, with no atom moved.", "The crystal has an inversion, which with time reversal keeps every level twofold, so no band's spins are split.", "Coordinates of k are in the reciprocal axes of the conventional cell.", "The remaining notes are on the crystal's structure and ground state.", "The gap in r²SCAN is typically 20 to 30% too narrow, by our tests."], "values": {"r²SCAN_gap_without_the_coupling_eV": 1.53, "r²SCAN_gap_with_the_coupling_eV": 1.49, "valence_top_at": "near k = (0.75, 0, 0)", "conduction_bottom_at": "X", "valence_spin_splitting_meV": 0, "valence_spin_splitting_coefficient_α_eV_Å": 0, "conduction_spin_splitting_meV": 0, "conduction_spin_splitting_coefficient_α_eV_Å": 0}, "measured": ["Measured on PtS2 (P-3m1): band gap 0.95 eV (layer-type structure)."], "structure": {"origin_choice": 2, "cell": {"a": 10}, "sites": [["Pt", "16c", 0, 0, 0], ["S", "32e", 0.2385, 0.2385, 0.2385]], "relaxed_in": "r²SCAN", "starting_structure": "a calculated one from the Alexandria database"}, "ground_state": {"method": "r²SCAN", "program": "dft", "energy_above_hull_meV_per_atom": 0, "magnetic_order": "none"}, "notes_on_the_results": {"notes": ["Without the coupling, neither edge is a threefold level that lies clear of the other bands, so no split-off energy is given."]}, "run_times": {"this_property": ["r²SCAN+SOC single point with band energies (12 atoms, 4×4×4 k-mesh, with a search for the band edges over many further k-points): 8 s on 16 vCPUs (AMD EPYC)."]}}